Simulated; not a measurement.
{"formula": "Ba3Rh3Sn", "space_group": "Cmcm", "property": "plasma frequency and Fermi velocity", "method": {"name": "r²SCAN", "program": "The DFT code and BoltzTraP2 26.3.1", "known_error": "In our tests on 28 metals, its plasma frequencies missed the measured ones by 13% in the median and were mostly too high, most of all in the magnets Fe and FeSn, at 1.7 and 2.6 times the measured."}, "notes": ["BoltzTraP2 interpolated the bands from 700 irreducible k-points. The sums over the Fermi surface are at 300 K, without spin–orbit coupling. The plasma frequency is Drude's, unscreened. All electrons are taken to have one mean free path λ, which isn't calculated. Correlations that make electrons heavier are left out."], "structure": {"cell": {"a": 4.493, "b": 11.769, "c": 14.553}, "sites": [["Ba", "4c", 0, 0.0034, 0.25], ["Ba", "8f", 0, 0.278, 0.6098], ["Rh", "4c", 0, 0.3252, 0.25], ["Rh", "8f", 0, 0.4372, 0.0868], ["Sn", "4a", 0, 0, 0]], "relaxed_in": "r²SCAN", "starting_structure": "a calculated one from the Alexandria database"}, "values": {"plasma_frequency_eV": 2.52, "rms_fermi_velocity_1e5_m_per_s": 3.25, "resistivity_times_mean_free_path_1e-16_ohm_m2": 27.9, "lowest_plasma_frequency_eV": 1.06, "highest_plasma_frequency_eV": 3.77, "resistivity_times_mean_free_path_along_best_axis_1e-16_ohm_m2": 13.2, "resistivity_times_mean_free_path_along_worst_axis_1e-16_ohm_m2": 115}, "ground_state": {"method": "r²SCAN", "program": "dft", "energy_above_hull_meV_per_atom": 15, "magnetic_order": "none"}, "notes_on_the_results": {"notes": ["The plasma frequency is 3.77 eV along a, 1.94 along c and 1.06 along b, with a root mean square of 2.52. On their own k-mesh, these sums have 0.64 states per eV and atom at the Fermi level.", "The resistivity times λ is 13.2 × 10⁻¹⁶ Ω m² along a, 43.3 along c and 115 along b, with a harmonic mean of 27.9."]}, "run_times": {"this_property": ["r²SCAN single point with band energies, 7 runs (14 atoms, 180 k-points): from 17 s (bands at 50 k-points) to 64 s (bands at 320 k-points) on 16 vCPUs (AMD EPYC), summing to 5.0 min.", "BoltzTraP2, band interpolation and Boltzmann transport, 4 runs (14 atoms): from 4 s (6 bands, 50 irreducible k-points) to 4 s (7 bands, 700 irreducible k-points) on 4 vCPUs (AMD EPYC), summing to 16 s.", "Together these used 80 vCPU-minutes."]}}